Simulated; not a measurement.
{"formula": "C19H13BrO", "space_group": "P-1", "property": "band gap", "method": {"name": "HSE06, without phonons or spin–orbit coupling, but for the values that name the coupling", "program": "dft", "known_error": ""}, "notes": ["HSE06's band edges were sought on its k-mesh, at points where the ground state's bands lie at or near their edges, and where its own levels pointed to a narrower gap. So a place that symmetry doesn't fix is usually taken from those bands, and is only rough.", "Coordinates of k are in the reciprocal axes of the conventional cell."], "values": {"band_gap_eV": 2.99, "gap_type": "indirect", "valence_top_at": "near k = (0.4, 0, −0.17)", "conduction_bottom_at": "zone-boundary point k = (0.5, 0.5, 0)", "least_direct_gap_eV": 3.04, "least_direct_gap_at": "near k = (0.4, 0.25, 0.17)", "band_gap_with_spin_orbit_eV": 2.99}, "structure": {"cell": {"a": 5.783, "b": 7.151, "c": 16.662, "alpha": 87.58, "beta": 85.24, "gamma": 89.51}, "sites": [["C", "2i", 0.024, 0.2259, 0.4923], ["C", "2i", 0.0431, 0.6836, 0.2853], ["C", "2i", 0.0595, 0.4162, 0.8688], ["C", "2i", 0.0801, 0.2853, 0.5728], ["C", "2i", 0.0865, 0.7364, 0.3631], ["C", "2i", 0.154, 0.6696, 0.1421], ["C", "2i", 0.1744, 0.2022, 0.3521], ["C", "2i", 0.1745, 0.4005, 0.7262], ["C", "2i", 0.2048, 0.717, 0.2177], ["C", "2i", 0.2175, 0.2017, 0.4301], ["C", "2i", 0.2201, 0.4506, 0.8045], ["C", "2i", 0.2716, 0.2053, 0.2062], ["C", "2i", 0.2968, 0.3656, 0.5851], ["C", "2i", 0.292, 0.9462, 0.7752], ["C", "2i", 0.34, 0.4256, 0.6594], ["C", "2i", 0.3407, 0.1677, 0.284], ["C", "2i", 0.3604, 0.9098, 0.8527], ["C", "2i", 0.4208, 0.1662, 0.1397], ["C", "2i", 0.4373, 0.908, 0.7075], ["H", "2i", -0.0031, 0.2312, 0.338], ["H", "2i", 0.0952, 0.4581, 0.9282], ["H", "2i", 0.1022, 0.2658, 0.1986], ["H", "2i", 0.1225, 0.0072, 0.7685], ["H", "2i", 0.2517, 0.7979, 0.3732], ["H", "2i", 0.2786, 0.6964, 0.0907], ["H", "2i", 0.2455, 0.94, 0.9053], ["H", "2i", 0.3689, 0.7822, 0.2266], ["H", "2i", 0.3845, 0.5156, 0.8129], ["H", "2i", 0.3917, 0.1822, 0.4488], ["H", "2i", 0.3796, 0.9385, 0.648], ["H", "2i", 0.4299, 0.3806, 0.5356], ["H", "2i", 0.5045, 0.4902, 0.6681], ["O", "2i", 0.178, 0.8041, 0.5214], ["Br", "2i", 0.3199, 0.2191, 0.0353]], "relaxed_in": "r²SCAN+rVV10", "starting_structure": "a measured one from the Crystallography Open Database"}, "ground_state": {"method": "r²SCAN+rVV10", "program": "dft", "energy_above_hull_meV_per_atom": 197, "band_gap_eV": 2.34, "magnetic_order": "none"}, "notes_on_the_results": {"notes": ["Spin–orbit coupling doesn't change the gap in r²SCAN on this structure, and so is taken not to change HSE06's."]}, "run_times": {"this_property": ["HSE06 single point with band energies (68 atoms, 16 k-points, bands at 6 k-points): 59 s on 32 vCPUs (Intel Xeon).", "r²SCAN single point, 2 runs (68 atoms): 24 s (16 k-points) and 29 s (64 k-points) on 16 vCPUs (Intel Xeon).", "r²SCAN single point with band energies, 2 runs (68 atoms, 16 k-points): 28 s (bands at 59 k-points) and 62 s (bands at 60 k-points) on 16 vCPUs (Intel Xeon).", "r²SCAN+SOC single point with band energies (68 atoms, 16 k-points, with a search for the band edges over many further k-points): 80 s on 16 vCPUs (Intel Xeon).", "Together these used 91 vCPU-minutes.", "Of these, the runs added for a study of the band edges with spin–orbit coupling (methods run: r²SCAN, r²SCAN+SOC) used 59 vCPU-minutes.", "A calculation may also rest on runs that weren't added for it."]}}